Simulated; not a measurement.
{"formula": "BaPd2Ga2", "space_group": "I4/mmm", "property": "orbital make-up of the electronic states", "method": {"name": "r²SCAN, with Löwdin's projections of the states", "program": "our DFT code", "known_error": "In our tests on 61 crystals, our DFT code and VASP agreed within 0.05 eV on a centre and 1 point on a share nine times in ten, but another choice of orbitals often changes a share by 10 to 60% of itself, and typically moves a centre by 0.1 eV, or by 0.3 for an early metal's d and 0.7 for a metal's p."}, "notes": ["Our DFT code projects the states on free atoms' orbitals, made orthogonal by Löwdin's method, and our own script averages over energy, so counts and shares are approximate.", "A shell's centre is the mean energy of the middle 80% of its filled states, over all its element's atoms, and its marks are the means around their 10% and 90% points. Its count includes its share of the bonds, so a formally empty shell has one too.", "Energies are from the Fermi level, and states are counted down to −12 eV, or −17 for Ba 5p, Ga 4s and Ga 4p. A shell may have gaps between its marks, so its centre is a mean and needn't be a level. Weight in a distant band can pull a mark far out, and the centre too.", "Densities of states are of both spins, and are converged to about 5%, except beside narrow peaks and in dips. Those at the Fermi level are averaged over about 0.1 eV, so beside a steep edge they take in its tail.", "The rest of the states lies in shells that aren't named, such as most elements' outer s, or in no orbital, as between the atoms. Most metals' empty p shells aren't projected on, so their neighbours' counts and shares take in part of that weight.", "The empty d shell of Ba is projected on for the shares, and not for the counts.", "The d shell of Ba is wide enough to take in part of the neighbours' states, so its weight at the Fermi level can be too high.", "These states are calculated without spin–orbit coupling, which would split Ba 5p."], "structure": {"cell": {"a": 4.425, "c": 11.067}, "sites": [["Ba", "2a", 0, 0, 0], ["Pd", "4e", 0, 0, 0.3664], ["Ga", "4d", 0, 0.5, 0.25]], "relaxed_in": "r²SCAN", "starting_structure": "a calculated one from the Alexandria database"}, "values": {"filled_shells": {"Ba 5p": {"electrons_per_atom": 5.9, "centre_eV": -13.41, "lower_mark_eV": -13.6, "upper_mark_eV": -12.4}, "Pd 4d": {"electrons_per_atom": 9.4, "centre_eV": -3.19, "lower_mark_eV": -4.3, "upper_mark_eV": -2.0}, "Ga 4s": {"electrons_per_atom": 1.3, "centre_eV": -6.15, "lower_mark_eV": -8.4, "upper_mark_eV": -1.1}, "Ga 4p": {"electrons_per_atom": 2.1, "centre_eV": -2.98, "lower_mark_eV": -7.6, "upper_mark_eV": -0.3}}, "states_at_the_fermi_level_per_eV_per_atom": 0.55, "mean_states_per_eV_per_atom_in_ranges_from_the_fermi_level": {"−1.5 to 0 eV": 0.43, "−0.3 to 0 eV": 0.59, "0 to 0.3 eV": 0.55, "0 to 1.5 eV": 0.5}, "shares_at_the_fermi_level_percent": {"Ga 4p": 46, "Ba 5d": 18, "Pd 4d": 18, "Ga 4s": 6, "the rest": 12}, "states_at_the_fermi_level_per_eV_per_atom_of_its_element": {"Ba 5d": 0.5, "Pd 4d": 0.25, "Ga 4s": 0.088, "Ga 4p": 0.62}}, "ground_state": {"method": "r²SCAN", "program": "our DFT code", "energy_above_hull_meV_per_atom": 96, "magnetic_order": "none"}, "notes_on_the_results": {"notes": ["Within 1.5 eV of the Fermi level the density of states, per eV and atom and averaged over about 0.1 eV, is highest (0.60) at −0.15 eV. Within 1.5 eV of the Fermi level it is lowest (0.34) at −0.90 eV.", "The remaining notes are on the crystal's structure and ground state.", "The crystal lies 96 meV per atom above another structure of this formula, one built by analogy with a form of BaPt₂Ga₂, in space group P2_1/c."]}, "run_times": {"this_property": ["Our DFT code, r²SCAN single point with density of states, 2 runs (5 atoms, 9×9×9 k-mesh, 16×16×16 k-mesh for the density of states): 48 to 54 s each on 4 vCPUs (Intel Xeon).", "Of these, the runs added for the analysis of the shells (methods run: r²SCAN) used 3.6 vCPU-minutes.", "Of these, the runs added for the analysis of the Fermi level (methods run: r²SCAN) used 3.2 vCPU-minutes.", "A calculation may also rest on runs that weren't added for it."]}}